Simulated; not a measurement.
{"formula": "AgZn2F5", "space_group": "Cmcm", "property": "effective masses", "method": {"name": "r²SCAN without spin–orbit coupling or phonons, as the bare bands' conductivity masses, averaged over each edge's carriers at 300 K", "program": "The DFT code and BoltzTraP2 26.3.1"}, "notes": ["A carrier's mass is the harmonic mean over directions.", "The distance to the next band is the least at one k-point, among the states within 0.1 eV of the edge.", "Values are capped at 50 mₑ. A heavier mass is only rough, and the interpolation's noise can make it far too light.", "Coordinates of k are in the reciprocal axes of the conventional cell.", "The remaining notes are on the crystal's structure and ground state.", "r²SCAN puts Cu's and Ag's filled d levels too high, so such a compound's gap is typically 1 to 2 eV too narrow, and can close."], "caution": "Some of these results are doubtful; see the notes after them.", "values": {"electron_mass_mₑ": 0.47, "electron_masses_by_direction_mₑ": {"along a": 0.44, "along c": 0.47, "along b": 0.51}, "electron_density_of_states_mass_mₑ": 0.47, "effective_density_of_conduction_states_at_300_K_per_cm3": 8.1e+18, "conduction_bottom_at": "Γ", "distance_to_the_next_conduction_band_eV": 1.61, "hole_mass_mₑ": 4.2, "hole_masses_by_direction_mₑ": {"along a": 1.5, "along c": 18, "along b": "over 50"}, "hole_density_of_states_mass_mₑ": 11, "effective_density_of_valence_states_at_300_K_per_cm3": 9.5e+20, "valence_top_at": "Γ", "distance_to_the_next_valence_band_eV": 0.0}, "structure": {"cell": {"a": 3.978, "b": 10.273, "c": 10.075}, "sites": [["Ag", "4c", 0, 0.0649, 0.25], ["Zn", "8f", 0, 0.3576, 0.061], ["F", "4c", 0, 0.3036, 0.25], ["F", "8f", 0, 0.1742, 0.5335], ["F", "8f", 0, 0.4533, 0.6162]], "relaxed_in": "r²SCAN", "starting_structure": "a calculated one from the Alexandria database"}, "ground_state": {"method": "r²SCAN", "program": "dft", "energy_above_hull_meV_per_atom": 34, "magnetic_order": "none"}, "notes_on_the_results": {"notes": ["Holes, whose edge lies at Γ: 1.54 mₑ along a, 17.9 along c and over 3100 along b, with a harmonic mean of 4.24. Their density-of-states mass, with all bands and valleys, is 11.3 mₑ. At the edge's own wavevector, the next band lies 0.06 eV lower. Among the states within 0.1 eV of the edge, that vertical distance falls to zero.", "With spin–orbit coupling the valence top is at a point near k = (0, 0.5, 0), so the holes' masses may differ from these.", "The gap of these bands, 1.88 eV, is well under HSE06's with spin–orbit coupling, 3.37, so their edges may be other states than the real ones, or have other shapes."], "on_the_method": {"known_error": "We have no test on bands as narrow as its holes', whose masses depend strongly on the functional, and whose real carriers often hop as small polarons."}}, "run_times": {"this_property": ["r²SCAN single point with band energies, 5 runs (16 atoms, 48 k-points): from 8 s (bands at 66 k-points) to 13 s (bands at 320 k-points) on 16 vCPUs (AMD EPYC), summing to 55 s.", "r²SCAN single point with band energies (16 atoms, 48 k-points, bands at 1 k-point): 13 s on 4 vCPUs (AMD EPYC).", "BoltzTraP2, band interpolation and Boltzmann transport (16 atoms, 4 bands, 326 irreducible k-points): 4 s on 4 vCPUs (Intel Xeon).", "Together these used 16 vCPU-minutes."]}}